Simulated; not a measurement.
{"formula": "La2Zn3InGa4", "space_group": "P-4m2", "property": "relaxed structure and formation energy", "method": {"name": "r²SCAN", "program": "dft", "known_error": "On alloys and other crystals with few anions or none in our tests, it missed measured formation enthalpies by 0.05 eV per atom and volumes by 1.5% on average. Its competing phases and elements may have used any of our builds. Put on one zero, their energies agreed within 0.13 meV per atom in nine of ten, but about one magnetic run in fifty ended in another state."}, "notes": ["A learned potential took the relaxation's first steps, and DFT finished it. No distortion of lower symmetry was looked for, except any that an order of spins or orbitals brings, so the crystal may be unstable against one.", "The hull is built from a list of measured and predicted phases of these elements, in the same method. Most of those were relaxed by a learned potential and then loosely by DFT, which in a few left the potential's cell as it was.", "The states at the Fermi level are averaged over about 0.1 eV.", "A label such as Zn1 counts that element's sites, in the structure's order.", "Our list of phases has no other structure of this formula, so none was compared."], "values": {"formation_energy_eV_per_atom": -0.563, "energy_above_hull_meV_per_atom": 13, "cohesive_energy_eV_per_atom": 3.17, "band_gap_eV": 0.0, "states_at_fermi_level_per_eV_per_atom": 0.27, "unenhanced_sommerfeld_coefficient_mJ_per_K2_per_mol_of_atoms": 0.64, "density_g_per_cm3": 7.06, "volume_Å3_per_atom": 20.41, "magnetic_order": "none", "dimensions_of_bonding": 3, "is_polar": false, "nearest_neighbours_Å": {"Zn–Ga": 2.44, "In–Ga": 2.7, "La–Ga": 3.3}, "neighbours": {"La": "8 Ga (4 at 3.30 and 4 at 3.39 Å), 6 Zn (4 at 3.31 and 2 at 3.55 Å) and 2 In at 3.55 Å", "Zn1": "4 Ga at 2.70 Å, 4 In at 3.07 Å and 4 La at 3.55 Å [distorted cuboctahedron]", "Zn2": "5 Ga (1 at 2.44 and 4 at 2.57 Å) and 4 La at 3.31 Å", "In": "4 Ga at 2.70 Å, 4 Zn at 3.07 Å and 4 La at 3.55 Å [distorted cuboctahedron]", "Ga1 and Ga2": "4 Zn at 2.57 Å, 4 Ga at 3.07 Å and 4 La at 3.39 Å [distorted cuboctahedron]", "Ga3": "3 Zn (1 at 2.44 and 2 at 2.70 Å), 2 In at 2.70 Å and 4 La at 3.30 Å"}, "lowest_mixture_of_other_formulas": [{"formula": "LaZn2Ga2", "space_group": "I4/mmm", "share_of_atoms": 0.625, "formation_energy_eV_per_atom": -0.59, "structure_is_from": "Alexandria"}, {"formula": "LaZnGa3", "space_group": "I4mm", "share_of_atoms": 0.25, "formation_energy_eV_per_atom": -0.589, "structure_is_from": "Alexandria"}, {"formula": "LaIn3", "space_group": "P6_3/mmc", "share_of_atoms": 0.067, "formation_energy_eV_per_atom": -0.598, "structure_is_by_analogy": true}, {"formula": "LaIn6", "space_group": "P4/nbm", "share_of_atoms": 0.058, "formation_energy_eV_per_atom": -0.353, "structure_is_by_analogy": true}], "energy_above_that_mixture_meV_per_atom": 13}, "structure": {"cell": {"a": 4.34, "c": 10.836}, "sites": [["La", "2g", 0, 0.5, 0.2591], ["Zn", "1a", 0, 0, 0], ["Zn", "2g", 0, 0.5, 0.6269], ["In", "1b", 0.5, 0.5, 0], ["Ga", "1c", 0.5, 0.5, 0.5], ["Ga", "1d", 0, 0, 0.5], ["Ga", "2g", 0, 0.5, 0.8524]], "relaxed_in": "r²SCAN", "before_relaxation": {"source": "a calculated one from the Alexandria database", "space_group": "P-4m2", "cell": {"a": 4.37, "c": 10.927}, "sites": [["La", "2g", 0, 0.5, 0.2585], ["Zn", "1a", 0, 0, 0], ["Zn", "2g", 0, 0.5, 0.6268], ["In", "1b", 0.5, 0.5, 0], ["Ga", "1c", 0.5, 0.5, 0.5], ["Ga", "1d", 0, 0, 0.5], ["Ga", "2g", 0, 0.5, 0.8517]]}}, "notes_on_the_results": {"notes": ["The formation energy is relative to double hcp La, hcp Zn, tetragonal In and α-Ga.", "No lower state came from starting with parallel spins."]}, "run_times": {"relaxation_and_ground_state": ["The learned potential PET-MAD, first guess at the structure, which DFT may not use (10 atoms): 17 s on 4 vCPUs (AMD EPYC).", "r²SCAN single point, 5 runs (10 atoms): from 15 s (64 k-points, spin-polarised) to 25 s (432 k-points) on 4 vCPUs (AMD EPYC), summing to 1.7 min.", "r²SCAN relaxation (10 atoms, 196 k-points, 5 steps): 10 s on 16 vCPUs (AMD EPYC).", "r²SCAN single point with band energies (10 atoms, 256 k-points, bands at 121 k-points): 16 s on 16 vCPUs (AMD EPYC).", "Together these used 15 vCPU-minutes."]}}